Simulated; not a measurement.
{"formula": "HfNbNi2Si4", "space_group": "P4mm", "property": "magnetic ground state among collinear orders", "method": {"name": "r²SCAN", "program": "dft", "known_error": "On metals of V to Ni other than oxides and halides in our tests, it told rightly whether a magnet has a net moment or is an antiferromagnet in 82 of 96, made strong magnets' net moments 14% too large on average, and gave moments to 13 of 22 that have no magnetic order. Its competing phases and elements may have used any of our builds. Put on one zero, their energies agreed within 0.13 meV per atom in nine of ten, but about one magnetic run in fifty ended in another state."}, "notes": ["The moments are spins alone, and a site's is that within a sphere whose radius is about 0.4 of its atom's shortest bond.", "A label such as Si2 counts that element's sites, in the structure's order.", "The values with spin–orbit coupling rest on a further run, with no atom moved and the spins started along c. All the others leave it out.", "The polarisation is averaged over about 0.1 eV.", "Moments that are too large can reverse the polarisation's sign, as they do in iron.", "In our tests r²SCAN made most magnetic metals' net moments too large, a few by over half. A weak moment can be several times too large, and even a large one may not be real."], "caution": "Some of these results are doubtful; see the notes after them.", "values": {"magnetic_order": "ferromagnetic", "kind_of_order_is_decided_in_this_method": false, "net_moment_μB_per_formula_unit": 1.27, "magnetisation_T": 0.13, "site_moments_μB": {"Hf": 0.1, "Nb": 0.08, "Ni": 0.47, "Si2": 0.04}, "spin_polarisation_at_fermi_level_percent": 11, "with_spin_orbit": {"sizes_of_spin_moments_μB": {"Ni": 0.45}, "net_spin_moment_μB_per_formula_unit": 1.19}, "without_it_on_the_same_k_points": {"sizes_of_spin_moments_μB": {"Ni": 0.46}, "net_spin_moment_μB_per_formula_unit": 1.21}, "list_of_orders": [{"order": "parallel spins", "energy_meV_per_magnetic_atom": 0}, {"order": "spins opposed in none of the Ni–Ni pairs at 2.54 Å and all at 8.82 Å", "energy_meV_per_magnetic_atom": 1.2}, {"order": "spins opposed in 1/4 of the Ni–Ni pairs at 2.54 Å and none at 8.82 Å (0.3 μB on Ni)", "energy_meV_per_magnetic_atom": 28}, {"order": "no moments", "energy_meV_per_magnetic_atom": 36}]}, "structure": {"cell": {"a": 3.594, "c": 8.822}, "sites": [["Hf", "1a", 0, 0, 0], ["Nb", "1b", 0.5, 0.5, 0.4654], ["Ni", "2c", 0.5, 0, 0.7278], ["Si", "1a", 0, 0, 0.5629], ["Si", "1b", 0.5, 0.5, 0.8857], ["Si", "2c", 0.5, 0, 0.2397]], "relaxed_in": "r²SCAN", "starting_structure": "a calculated one from the Open Quantum Materials Database"}, "ground_state": {"method": "r²SCAN", "program": "dft", "energy_above_hull_meV_per_atom": 82}, "notes_on_the_results": {"notes": ["By their coarse meshes of k-points, the list's energies can be several meV off.", "The magnetic order is undecided, since the lowest states are too close to rank with confidence. One of them has opposed spins and no net moment, and the values are for another.", "This is the lowest state found from ten collinear starts. The list's distances and energies, per Ni, are from rougher runs with fewer k-points, on the structure relaxed from parallel spins. With the full k-points, and relaxed only where that promised a gain, the best other state lies 2.7 meV per Ni higher."]}}